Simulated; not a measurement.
{"formula": "Ta2CoNi6", "space_group": "C2/m", "property": "magnetic ground state among collinear orders", "method": {"name": "r²SCAN", "program": "dft", "known_error": "On metals of V to Ni other than oxides and halides in our tests, it told rightly whether a magnet has a net moment or is an antiferromagnet in 82 of 96, made strong magnets' net moments 14% too large on average, and gave moments to 13 of 22 that have no magnetic order. Its competing phases and elements may have used any of our builds. Put on one zero, their energies agreed within 0.13 meV per atom in nine of ten, but about one magnetic run in fifty ended in another state."}, "notes": ["The moments are spins alone, and a site's is that within a sphere whose radius is about 0.4 of its atom's shortest bond.", "A label such as Ni1 counts that element's sites, in the structure's order.", "The values with spin–orbit coupling rest on a further run, with no atom moved and the spins started along c. All the others leave it out.", "r²SCAN puts the magnetic metals Cr, Fe and Co too low in energy beside many of their compounds, so one that has been made can seem unstable, most of all where that element is among its competing phases.", "Plain r²SCAN's moments in the antiferromagnetic metals that we tested were about right where the measured ones are large, but 1 to 2 μB too high where those are about 2 μB or less. Plain r²SCAN also gives moments, small or large, to many metals that have no magnetic order."], "caution": "Some of these results are doubtful; see the notes after them.", "values": {"magnetic_order": "antiferromagnetic", "kind_of_order_is_decided_in_this_method": true, "net_moment_μB_per_formula_unit": 0.0, "site_moments_μB": {"Ta": [0.04, -0.04], "Co": [0.83, -0.83], "Ni1": [0.16, -0.16], "Ni3": [0.07, -0.07]}, "with_spin_orbit": {"sizes_of_spin_moments_μB": {"Co": 0.83, "Ni": {"from": 0.01, "to": 0.16}}}, "without_it_on_the_same_k_points": {"sizes_of_spin_moments_μB": {"Co": 0.84, "Ni": {"from": 0.01, "to": 0.16}}}, "list_of_orders": [{"order": "the ground state's order (spins opposed in none of the Co–Co pairs at 3.55 Å, none at 5.76 Å and all at 5.84 Å)", "energy_meV_per_magnetic_atom": -9.4}, {"order": "spins opposed in half of the Co–Co pairs at 3.55 Å, 1/4 at 5.76 Å and none at 5.84 Å", "energy_meV_per_magnetic_atom": -4.5}, {"order": "spins opposed in none of the Co–Co pairs at 3.55 Å, all at 5.76 Å and all at 5.84 Å", "energy_meV_per_magnetic_atom": -2.0}, {"order": "parallel spins", "energy_meV_per_magnetic_atom": 0}, {"order": "spins opposed in all of the Co–Co pairs at 3.55 Å, half at 5.76 Å and none at 5.84 Å", "energy_meV_per_magnetic_atom": 0.4}]}, "structure": {"cell": {"a": 10.952, "b": 3.547, "c": 5.843, "beta": 109.1}, "sites": [["Ta", "4i", 0.439, 0, 0.6833], ["Co", "2a", 0, 0, 0], ["Ni", "4i", 0.1097, 0, 0.671], ["Ni", "4i", 0.2258, 0, 0.3283], ["Ni", "4i", 0.3289, 0, 0.9981]], "relaxed_in": "r²SCAN", "starting_structure": "a calculated one from the Alexandria database"}, "ground_state": {"method": "r²SCAN", "program": "dft", "energy_above_hull_meV_per_atom": 132}, "notes_on_the_results": {"notes": ["By their coarse meshes of k-points, the list's energies can be several meV off.", "Spins are parallel out to 5.76 Å, and opposed in all of the Co–Co pairs at 5.84 Å and in all at 6.81 Å. The spins form alternating (001) layers, 5.5 Å apart.", "This is the lowest state found from eight collinear starts. The list's distances and energies, per Co, are from rougher runs with fewer k-points, on the structure relaxed from parallel spins. With the full k-points, and relaxed only where that promised a gain, this state lies 10.8 meV per Co below parallel spins. Relaxing this order promised next to no gain, so its structure is the one to which the parallel start relaxed. The list leaves out further states, from +1.0 up."]}}